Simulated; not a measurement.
{"formula": "LiV2(PO4)3", "space_group": "P2_1/c", "property": "refractive index and optical absorption", "method": {"name": "r²SCAN+U by independent particles, moved to HSE06's gap, without excitons, local fields, phonons or spin–orbit coupling", "program": "dft", "known_error": "We have no test on magnets, and in our tests on 54 other crystals with direct gaps over 1.2 eV, it missed the refractive index measured below the gap by 3% on average."}, "notes": ["The onsets share the error of HSE06's gap. In our tests on seven magnetic oxides of Ti or V, HSE06's gap was 0.9 to 2.2 eV wider than the measured one.", "Coordinates of k are in the reciprocal axes of the conventional cell.", "The remaining notes are on the crystal's structure and ground state.", "A real form can lie above another if it is made at high pressure or temperature. DFT can also misrank two forms, as r²SCAN puts rutile above anatase, and hcp Co above bcc.", "r²SCAN+U can choose the wrong magnetic order, or give one to a crystal that really has none.", "A U can give moments to a compound with one d electron that really has none, as it does the metal SrVO₃, and VO₂, whose ions really pair."], "caution": "Some of these results are doubtful; see the notes after them.", "values": {"refractive_index_at_long_wavelengths": 1.92, "electronic_permittivity": 3.68, "refractive_index_at_589_nm": 2.01, "refractive_index_at_589_nm_by_polarisation": {"along b": 1.97, "at 24° from c": 1.98, "at 59° from a": 2.07}, "birefringence_at_long_wavelengths": 0.085, "birefringence_at_589_nm": 0.099, "abbe_number": null, "onset_of_direct_absorption_at_1_per_μm_eV": 2.74, "onset_above_band_gap_eV": 0.05, "onset_of_direct_absorption_at_10_per_μm_eV": 3.07, "direct_absorption_at_589_nm_per_μm": 0, "efficiency_of_an_ideal_solar_cell_0.5_μm_thick_by_direct_absorption_percent": 7.8}, "structure": {"cell": {"a": 8.327, "b": 8.551, "c": 14.331, "beta": 125.25}, "sites": [["Li", "4e", 0.0112, 0.2189, 0.3234], ["V", "4e", 0.1422, 0.5395, 0.3847], ["V", "4e", 0.3723, 0.5326, 0.12], ["P", "4e", 0.0358, 0.1131, 0.642], ["P", "4e", 0.25, 0.6181, 0.6466], ["P", "4e", 0.4601, 0.2473, 0.4915], ["O", "4e", 0.0079, 0.2294, 0.1834], ["O", "4e", 0.0811, 0.5104, 0.2324], ["O", "4e", 0.0935, 0.5754, 0.6681], ["O", "4e", 0.162, 0.5642, 0.9674], ["O", "4e", 0.1756, 0.5771, 0.5253], ["O", "4e", 0.1966, 0.1218, 0.6232], ["O", "4e", 0.2601, 0.1722, 0.933], ["O", "4e", 0.279, 0.7053, 0.1678], ["O", "4e", 0.3753, 0.6285, 0.4349], ["O", "4e", 0.4352, 0.5204, 0.7303], ["O", "4e", 0.4814, 0.189, 0.3985], ["O", "4e", 0.4839, 0.1219, 0.5728]], "relaxed_in": "r²SCAN+U (U = 1 eV on V)", "starting_structure": "a measured one from the Crystallography Open Database"}, "ground_state": {"method": "r²SCAN+U", "program": "dft", "energy_above_hull_meV_per_atom": 7, "magnetic_order": "ferromagnetic"}, "notes_on_the_results": {"notes": ["Every transition is moved up by 1.63 eV, which makes the least direct gap 2.72 eV, as in HSE06. The band gap in HSE06 is 2.70 eV, and without phonons nothing is absorbed between the two.", "The transition across r²SCAN+U's least direct gap, at a point near k = (0.17, 0.01, −0.32), is forbidden or nearly so: its Kane energy 2|p|²/m is under 0.01 eV. The first transition at that point whose mean Kane energy is 1 eV or more lies 1.89 eV higher.", "The polarisations' onsets lie close together: their spread, from where one reaches 1 per μm to where all do, is 0.02 eV.", "Up to 10 eV, the mean ε₂, smoothed by 0.1 eV, has peaks of 1.1 at 3.1 eV, 3.0 at 4.6 eV, 3.4 at 5.4 eV and 2.3 at 7.5 eV.", "The mean index rises by 0.1094 from 656 to 486 nm, for an Abbe number of 9.2, which doesn't count, since the crystal absorbs at or near those wavelengths.", "Sunlight (AM1.5G) offers 4.0 mA/cm² above the band gap of 2.70 eV, of which a film 500 nm thick on a mirror, with no reflection at its front, absorbs 3.6. With only the radiative loss of a perfect absorber with that gap, a film's efficiency would be 7.8%. That is as uncertain as the absorption near the edge.", "The shift exceeds the gap that it corrects, so the strength of the absorption near the edge is uncertain. Where that absorption is strong, the index is uncertain too, even at long wavelengths. In a magnet one shift for all transitions is crude, and those within an ion's own shell, which colour many such crystals, are missing.", "The remaining notes are on the crystal's structure and ground state.", "Another structure of this formula, one from the Materials Project in space group R-3c, lies 6 meV per atom below the crystal."]}, "run_times": {"this_property": ["HSE06 single point with band energies (72 atoms, 8 k-points, bands at 6 k-points, spin-polarised): 3.9 min on 32 vCPUs (AMD EPYC).", "r²SCAN+U single point with independent-particle optics (72 atoms, 64 k-points, 466 bands, k·p interpolation between the k-points, spin-polarised): 5.4 min on 16 vCPUs (AMD EPYC).", "r²SCAN+U single point with independent-particle optics (72 atoms, 64 k-points, 1 k-point for the optics, 128 empty bands, spin-polarised): 7.9 min on 16 vCPUs (AMD EPYC).", "Together these used 5.6 vCPU-hours."]}}